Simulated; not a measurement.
{"property": "capture of carriers at a defect's level", "host": "wurtzite AlN", "formula": "AlN", "space_group": "P6_3mc", "defect": "Ca on a site of Al next to Zn on a site of Al", "symbol": "Ca_Al–Zn_Al", "level": "(0/-1)", "series": ["Capture at the levels of Ca_Al–Zn_Al in wurtzite AlN", "Capture at the (0/-1) level of Ca_Al in wurtzite AlN, alone and with a neighbouring defect", "Capture at the (0/-1) level of Zn_Al in wurtzite AlN, alone and with a neighbouring defect"], "method": "Every value is calculated by DFT, and not measured, in our plane-wave PAW DFT code. Each is under its method's name: the screened hybrid HSE06; DD-r²SCAN, which is r²SCAN with a share of 1/ε∞ = 0.236 of unscreened exact exchange; the middle-range hybrid HISS; or plain r²SCAN, whose gap is too narrow. The cell has 160 sites, on r²SCAN's lattice, with one mean-value k-point and smooth cutoffs centred on 480 eV (HSE06 and HISS) and 510 eV (DD-r²SCAN and r²SCAN). Each charge's start came from a search of many sites, shapes and spins in r²SCAN and HSE06, on an earlier build. HSE06 relaxed those starts. To find two states that a downhill path joins, one charge's structure is then given the other charge and relaxed. Each method relaxed both states at those spins, and followed each along the line through the minima, with closed shells kept unpolarised. Lower electronic states were searched for at both minima's structures, and not at the other points. The points take a looser SCF tolerance than the default, which moved a test's energy by under 0.2 meV. Where the carrier leaves its orbital on the defect, the difference of the two curves is extended as a straight line. Levels have Kumagai and Oba's correction (Phys. Rev. B 89, 195205), and count from that method's own band edges. The ions beyond the cell are added, as a second vibration that a point charge displaces, to the relaxation energies, Huang–Rhys factors, light, barriers and cross-sections. Cross-sections follow Alkauskas, Yan and Van de Walle (Phys. Rev. B 90, 075202), on each method's anharmonic curves. All take HSE06's electron–phonon coupling with the bands within 26 meV of the edge, uncorrected for the cell's charge, and a point charge's Sommerfeld factor at HSE06's harmonic mean mass. That analysis is by our own code. There is no spin–orbit coupling, dispersion term, vibrational entropy or narrowing of the gap by vibrations.", "lab_check": {"result": "This kind missed most of the marks that were set before it was compared with measurements. Only its levels passed. The figures are HSE06's, mostly for Si, Ge and GaN, and no gate oxide or silicon nitride was checked.", "levels": "Passed in HSE06 and DD-r²SCAN, and missed in the other two. 55 of 57 were found, and missed by 0.13 eV on average (10% of the gap), and by up to 0.67. DD-r²SCAN's missed by 0.13, HISS's by 0.18 and r²SCAN's by 0.28. Differences within a host missed by 0.14 eV, which is 90% of their mean size, though those over 0.2 eV had the right sign in 93% of pairs. The only three in oxides (Ga₂O₃ and ZnO) were all about 0.4 eV too shallow (34 to 71% of their depth). HSE06's gaps of GaN and AlN are 8% too narrow, and the other hybrids' 5 to 16% too wide. Oxides' gaps may be further off.", "relaxation_energies": "Missed. 20 were too large by 0.17 eV on average (53% of the measured mean), as an offset and not a factor, and the other hybrids' were larger still. In GaN about 0.07 eV of that comes from how the measured ones are defined. Changes within a host were good to 28%, and those over 0.1 eV had the right sign in 96% of pairs. Ten phonon energies were 37% too low, largely as they leave out the ions beyond the cell.", "light": "Missed. All 16 energies were too low, by 0.45 eV on average (17%; DD-r²SCAN's missed by 12% and HISS's by 11%) and by up to 1.3 in ZnO, though changes over 0.2 eV within a host all had the right sign. Ten widths in GaN were within 11% on average, but their order was unreliable.", "cross_sections": "Missed badly. 30 of 44 got a value. The 16 that release under three times their relaxation energy were off by a median factor of 10, and by up to 10⁵. The other 14 were off by a median factor of about 6,000, and by up to 10¹⁰ or more, nearly all too low, as were all 7 at attractive centres.", "barriers": "Missed. The cross-sections' own had a value for only 11, which missed by 0.02 eV on average, or as much as their size. Of the 16 classical barriers on the curves, 8 were under 0.1 eV, and the rest were 0.12 to 2.3 eV. So a high barrier or a small cross-section here doesn't show that the real capture is slow."}, "known_error": "A random sample, of 69 levels of 25 defects, was repeated in HSE06 in a cell about twice as large, at one k-point. In gaps over 2 eV the levels moved by 0.3% of the gap on average, the relaxation energies by 1.5% of their mean and the barriers by 5% of theirs. In narrower gaps those were 1.3%, 7% and 27%, the last mostly in a few cases. Cross-sections typically moved under twofold, but at worst by over 10⁵ (in Ge). By the later, fuller set of those repeats, about one in nine distances between the minima, and one in seven Huang–Rhys factors, moved by 10% or more. Searching 26 crossings in all coordinates changed their barriers by about 20% of their mean, and lowered 5 by over 0.1 eV. In a small cell, VASP's HSE06 repeated 172 sums of the two relaxation energies to 0.3% of their mean in the wider gaps, and to 0.5% in the narrower. In one more it ended in another electronic state, and was 55% higher. A barrier that rests on an extended curve is rough. Searching 61 defects again, with three times the random moves, found a lower state at 7 of their 183 stable charges (4%).", "definitions": "Q is the mass-weighted distance along the straight line from the higher charge's minimum (x = 0) to the lower's (x = 1). A charge's relaxation energy is its energy at the other's structure above its own minimum. Its phonon energy is from the cell's curvature along Q about that minimum, and its Huang–Rhys factor counts the phonons in its relaxation. A barrier on the curves is the least classical energy at which the two states meet, with the carrier at its band's edge. Tunnelling or a crossing off the line can make a real activation energy far lower, and a repulsive centre's field adds to it. Marcus's is (released − λ)²/4λ, for the mean relaxation energy λ, where the two are within twofold. A capture is inverted if it releases more than the final charge's relaxation energy. Light's energies are vertical ones, between the level and that band's edge. They're given where they lie in the gap and both charges keep the carrier on the defect, and don't show that it glows. A width is at half height, for a Gaussian. It takes one vibration along the line for all those in the cell, and so is narrower than they would give wherever soft and stiff ones both take part. A cross-section is for direct capture by many phonons alone, into one final structure, and is the coefficient over √(3kT/m), with the density-of-states mass. It leaves out capture through excited or hydrogen-like states, other vibrations, Auger capture and light, so a real one can be far larger. The carrier is taken to be in its band, though many oxides trap holes by themselves. A host's atom between the sites, with an empty site beside it, has sometimes just swung aside by about 1 Å, with its bonds whole. A small v is a vacancy.", "notes_with_values_in_HSE06_unless_they_name_another_method": ["Some of these results are doubtful; see the notes after them."], "band_gap_eV": {"HSE06": 5.59, "DD-r²SCAN": 6.65, "HISS": 6.62, "r²SCAN": 4.91}, "level_above_valence_band_eV": {"HSE06": 0.9, "DD-r²SCAN": 1.43, "HISS": 1.34, "r²SCAN": 0.48}, "distance_between_the_minima_u½Å": {"HSE06": 1.47, "DD-r²SCAN": 1.47, "HISS": 1.47, "r²SCAN": 1.3}, "longest_move_of_an_atom_Å": {"HSE06": 0.14, "DD-r²SCAN": 0.14, "HISS": 0.14, "r²SCAN": 0.13}, "part_of_each_relaxation_energy_from_ions_beyond_the_cell_eV": 0.2, "states": [{"charge": 0, "net_spin_μB": 2, "structure_in_HSE06": "One Ca lies on a 4-fold site of Al, with 5 N at 2.17 to 2.81 Å. One Zn lies on a 4-fold site of Al, with 4 N at 1.98 to 2.04 Å. Those two atoms are 2.99 Å apart.", "relaxation_energy_eV": {"HSE06": 0.65, "DD-r²SCAN": 0.82, "HISS": 0.89, "r²SCAN": 0.35}, "phonon_energy_meV": {"HSE06": 46, "DD-r²SCAN": 49, "HISS": 51, "r²SCAN": 37}, "Huang_Rhys_factor": {"HSE06": 12.0, "DD-r²SCAN": 14.0, "HISS": 15.0, "r²SCAN": 5.9}}, {"charge": -1, "net_spin_μB": 1, "structure_in_HSE06": "One Ca lies on a 4-fold site of Al, with 5 N at 2.18 to 2.89 Å. One Zn lies on a 4-fold site of Al, with 4 N at 1.99 to 2.03 Å. Those two atoms are 2.99 Å apart.", "relaxation_energy_eV": {"HSE06": 0.79, "DD-r²SCAN": 0.87, "HISS": 0.93, "r²SCAN": 0.56}, "phonon_energy_meV": {"HSE06": 49, "DD-r²SCAN": 53, "HISS": 55, "r²SCAN": 45}, "Huang_Rhys_factor": {"HSE06": 14.0, "DD-r²SCAN": 15.0, "HISS": 15.0, "r²SCAN": 9.8}}], "electron_capture": {"reaction": "Ca_Al–Zn_Al(0) + e⁻ → Ca_Al–Zn_Al(-1)", "centre": "neutral", "energy_released_eV": {"HSE06": 4.7, "DD-r²SCAN": 5.22, "HISS": 5.28, "r²SCAN": 4.43}, "barrier_rests_on_an_extended_curve_in": "HSE06, DD-r²SCAN, HISS and r²SCAN", "barrier_on_the_curves_eV": {"HSE06": "over 2.5", "DD-r²SCAN": "over 2.5", "HISS": "over 2.5", "r²SCAN": "over 2.5"}, "Marcus's_barrier_eV": {"HSE06": "over 2.5", "DD-r²SCAN": "over 2.5", "HISS": "over 2.5", "r²SCAN": "over 2.5"}, "emitted_light_eV": {"HSE06": 3.91, "DD-r²SCAN": 4.34, "HISS": 4.35, "r²SCAN": 3.87}, "its_width_at_0_K_eV": {"HSE06": 0.52, "DD-r²SCAN": 0.56, "HISS": 0.58, "r²SCAN": 0.45}, "absorbed_light_that_frees_the_carrier_eV": {"HSE06": 5.35, "DD-r²SCAN": 6.03, "HISS": 6.17, "r²SCAN": 4.78}, "doubts_on_the_cross_section": "In HSE06 the capture releases over three times its relaxation energy, where one vibration gives far too little, and other routes usually take over.", "direct_multiphonon_cross_section_at_300_K_cm²": {"HSE06": "under 1e-24", "DD-r²SCAN": "under 1e-24", "HISS": "under 1e-24", "r²SCAN": "under 1e-24"}, "in_HSE06": {"coupling_eV_per_u½Å": 0.0024, "coupling_taken_at": "Ca_Al–Zn_Al(0)", "Sommerfeld_factor_at_300_K": 1.0}}, "hole_capture": {"reaction": "Ca_Al–Zn_Al(-1) + h⁺ → Ca_Al–Zn_Al(0)", "centre": "attractive", "energy_released_eV": {"HSE06": 0.9, "DD-r²SCAN": 1.43, "HISS": 1.34, "r²SCAN": 0.48}, "barrier_rests_on_an_extended_curve_in": "HSE06, DD-r²SCAN and HISS", "barrier_on_the_curves_eV": {"HSE06": 0.02, "HISS": 0.06, "r²SCAN": 0.02}, "Marcus's_barrier_eV": {"HSE06": 0.01, "DD-r²SCAN": 0.1, "HISS": 0.05, "r²SCAN": 0.0}, "emitted_light_eV": {"HSE06": 0.25, "DD-r²SCAN": 0.62, "HISS": 0.45, "r²SCAN": 0.12}, "absorbed_light_that_frees_the_carrier_eV": {"HSE06": 1.68, "DD-r²SCAN": 2.3, "HISS": 2.27, "r²SCAN": 1.04}, "direct_multiphonon_cross_section_at_300_K_cm²": {"HSE06": 2.5e-14, "DD-r²SCAN": 2.3e-15, "HISS": 9e-15, "r²SCAN": 2.2e-14}, "its_range_among_the_hybrids_in_decades": 1.0, "in_HSE06": {"coupling_eV_per_u½Å": 0.018, "coupling_taken_at": "Ca_Al–Zn_Al(0)", "Sommerfeld_factor_at_300_K": 16.0, "coefficient_at_300_K_cm³_per_s": 2.3e-07, "cross_section_cm²": {"150 K": 4.9e-14, "450 K": 1.7e-14}, "its_activation_energy_near_300_K_eV": -0.02}}, "agreement_between_methods": {"the_level_lies": {"in the gap's lower half": "HSE06, DD-r²SCAN, HISS and r²SCAN"}, "the_lower_barrier_on_the_curves_is": {"the hole's": "HSE06, DD-r²SCAN, HISS and r²SCAN"}, "the_electron's_capture_is": {"inverted": "HSE06, DD-r²SCAN, HISS and r²SCAN"}, "the_hole's_capture_is": {"inverted": "HSE06, DD-r²SCAN, HISS and r²SCAN"}, "range_of_λ_among_the_hybrids_as_percent_of_its_mean": 23}, "atoms_in_HSE06": {"orbital_that_takes_the_carrier": "By Löwdin's projections at x = 0.5 and one k-point, which can make like atoms differ, it has 61% on N6 (mostly p) and 6% on N9 (mostly p), and 4% on the half of the atoms that is furthest from the defect.", "bonds_and_near_distances_that_change_most_Å_from_0_to_-1": ["Al1–N6 1.945 → 1.848", "N6–Al3 1.899 → 1.822", "Al2–N6 1.901 → 1.824", "N3–Ca1 2.814 → 2.887", "N6–Ca1 2.228 → 2.181", "N8–Al2 1.870 → 1.907"], "columns": "atom | place at x = 0, in Å from the defect's middle | move to x = 1, in Å | moments at x = 0 and 1, in μB | Bader charges likewise", "nearest_atoms": ["Ca1 | 0.80 0.43 1.19 | -0.09 0.02 0.05 | 0.13 0.07 | 1.46 1.44", "Zn1 | -0.80 -0.43 -1.19 | 0.01 0.00 0.00 | 0.04 0.03 | 1.11 1.10", "N1 | -2.43 0.56 -1.72 | 0.00 0.00 -0.01 | 0.04 0.02 | -2.29 -2.30", "N2 | -0.77 -2.34 -1.72 | 0.00 -0.01 -0.01 | 0.03 0.02 | -2.29 -2.30", "N3 | 0.90 0.55 -1.62 | -0.01 0.00 -0.02 | 0.01 0.01 | -2.30 -2.30", "N4 | -1.10 -0.61 0.82 | -0.04 -0.03 -0.02 | 0.63 0.64 | -1.68 -1.67", "N5 | 0.78 2.55 0.73 | 0.00 0.02 -0.01 | 0.02 0.01 | -2.37 -2.39", "N6 | 2.69 -0.62 0.67 | -0.12 0.07 0.05 | 0.65 0.01 | -1.80 -2.39", "N7 | 0.78 0.47 3.45 | -0.01 0.01 0.05 | 0.01 0.00 | -2.39 -2.40", "Al1 | 2.42 -0.44 -1.24 | -0.01 0.00 0.13 | 0.02 0.00 | 2.48 2.48", "Al2 | 2.38 -2.33 1.44 | 0.02 0.09 -0.04 | 0.02 0.00 | 2.48 2.48", "Al3 | 4.00 0.53 1.44 | -0.07 -0.06 -0.04 | 0.02 0.00 | 2.48 2.48", "N8 | 0.78 -3.10 0.81 | 0.01 -0.01 0.00 | 0.00 0.00 | -2.48 -2.49", "N9 | 5.47 -0.42 0.80 | 0.02 0.01 0.01 | 0.06 0.00 | -2.44 -2.48"]}, "curves_in_HSE06": {"columns": "x | Q in u½Å | the cell's energy in eV above its own minimum, of Ca_Al–Zn_Al(0) | of Ca_Al–Zn_Al(-1). Brackets mark a point that the curve leaves out, as one charge's electrons are changing their state there or before it, and a dash one that wasn't obtained.", "points": ["-2.24 | -3.30 | 2.583 | –", "-1.62 | -2.39 | 1.389 | –", "-1.05 | -1.55 | 0.595 | –", "-0.51 | -0.75 | 0.142 | (1.149)", "0.00 | 0.00 | 0.000 | 0.589", "0.25 | 0.37 | 0.034 | 0.340", "0.50 | 0.74 | 0.133 | 0.154", "0.75 | 1.10 | 0.287 | 0.039", "1.00 | 1.47 | (0.451) | 0.000", "1.47 | 2.17 | (0.653) | 0.146", "1.96 | 2.88 | – | 0.606", "2.45 | 3.60 | – | 1.405", "2.96 | 4.36 | – | 2.604"]}, "host_crystal": {"primitive_cell_Å": ["3.1071 0.0000 0.0000", "-1.5536 2.6908 0.0000", "0.0000 0.0000 4.9789"], "supercell_matrix": [[-4, 0, 0], [1, -2, 2], [2, 5, 0]], "nearest_image_Å": 12.4, "means_over_directions_in_r²SCAN": {"optical_permittivity": 4.24, "static_permittivity": 8.23, "mean_longitudinal_optical_phonon_meV": 113}, "masses_of_one_band_and_valley_in_HSE06": {"electron": {"density_of_states": 0.3, "harmonic_mean": 0.3}, "hole": {"density_of_states": 1.6, "harmonic_mean": 0.64}}}, "notes_on_the_results": {"notes_with_values_in_HSE06_unless_they_name_another_method": ["In HSE06 the carrier changes its orbital on the defect between the minima. The curves keep to one orbital, so barriers beyond that change are less sure.", "In r²SCAN the carrier moves to other atoms on the way to the valence band, and the curves follow it. Its first orbital might give a lower barrier."]}, "run_times": ["HSE06 relaxation and search for lower electronic states in our DFT code, 3 runs (160 atoms): 23 to 26 s each on one H100.", "HSE06 in our DFT code: both charges' relaxations, the points of both curves, and the searches for lower electronic states (160 atoms): 244 s on one H100.", "HSE06 relaxation of the perfect supercell, and band edges in the primitive cell, in our DFT code (160 atoms): 16 s on one H200.", "HSE06 electron–phonon couplings with the band edges in our DFT code (160 atoms): 116 s on one H100.", "DD-r²SCAN in our DFT code: both charges' relaxations, the points of both curves, and the searches for lower electronic states (160 atoms): 211 s on one H100.", "DD-r²SCAN relaxation of the perfect supercell, and band edges in the primitive cell, in our DFT code (160 atoms): 17 s on one H200.", "HISS in our DFT code: both charges' relaxations, the points of both curves, and the searches for lower electronic states (160 atoms): 197 s on one H100.", "HISS relaxation of the perfect supercell, and band edges in the primitive cell, in our DFT code (160 atoms): 34 s on one H200.", "r²SCAN in our DFT code: both charges' relaxations, the points of both curves, and the searches for lower electronic states (160 atoms): 555 s on 32 vCPUs (Intel Xeon 6975P-C).", "r²SCAN relaxation of the perfect supercell, and band edges in the primitive cell, in our DFT code (160 atoms): 12 s on one H200."]}